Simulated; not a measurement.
{"step": "SiClF2* → SiF2* + Cl*", "face": "C49-TiSi₂(021)", "about": "Part of a network of reactions for the thermal atomic layer deposition of TiSi2 on itself. The slab was cut from the crystal at rev-vdW-DF2's lattice (a = 3.537, b = 13.585, c = 3.572 Å), and is 8.6 Å thick, with its lowest 56% of atoms held and Si outermost. In rev-vdW-DF2 it had the lowest surface energy, by only 0.1%, of 34 endings of 9 low-index faces that aren't polar, each in its smallest cell, at chemical potentials midway between those of the film's equilibria with its two neighbouring solids. In rev-vdW-DF2's tests of this slab with Cl, CO and an adatom, a finer k-mesh than the energies' moved an energy of adsorption by up to 0.010 eV (0.7%), a wider cell (where the site was the same) by 0.01 eV (0.8%), and more held layers by 0.04 eV (3.3%), where the percentages are of those energies' mean size. By rev-vdW-DF2's static energies this ending would take up more Si even at the film's Si-poor limit, so a lone fragment here binds to a face that would probably be partly covered. The solid TiSi2 of a cycle's reactions is the usual form, against which this one's static energy is -0.015 eV an atom in rev-vdW-DF2. The film is taken to be this form of the crystal, though it may grow in another, or be amorphous.", "method": "Plane-wave PAW DFT in our DFT code. rev-vdW-DF2 made the structures and vibrations, from starts that learned potentials proposed, and r²SCAN+rVV10, optB88-vdW and RPBE are single points on those structures. optB88-vdW is close kin to rev-vdW-DF2, so their agreement shows little, and RPBE has no dispersion, so it binds large fragments too weakly. A star marks what is adsorbed. Each fragment is alone in its cell on a clean face, where a film that grows is crowded and rough. Energies are electronic, with no zero-point energy unless they say so. The slab is Ti30Si60, with its lowest 50 atoms held, in a cell of 1.36 nm² by 25 Å, with a dipole correction. Its k-mesh is 2×2 shifted for structures and 3×3 for energies, which are extrapolated from a Gaussian smearing of 0.2 eV. Each energy had a search for lower electronic states. rev-vdW-DF2's also tested for a magnet, and the other methods have spin only where it found one. Wavenumbers are with the slab held still, so by the reduced mass the stretch of a bond to one of its atoms is too low, by up to about half where that atom is much the lighter. Reactants and products are each at their lowest found, and apart, from runs that aren't among those timed here. Atoms count as bonded within 1.22 times the sum of their covalent radii plus 0.1 Å, and hollows of different stacking aren't told apart.", "search": "The learned potential PET-MAD began 18 scans and 40 guesses with the bonds half made, and refined the lowest, which it also tried at 24 other places. Another learned potential climbed from 32 copies of the lowest tops. DFT tried 3 of the lowest paths, and a lower one may exist. Moves between sites and conformers are taken to be faster than the step. One calculator jumped between all these structures, which is the likely cause of any warning on its trajectory's energy.", "known_errors": ["Against 15 barriers of small molecules on Ru, Rh, Ir and NiAl, derived from measurements (three are those of functionals that match molecular beams, one of them RPBE), the mean absolute error was 0.41 eV (46% of the mean size) in rev-vdW-DF2, 0.50 (55%) in r²SCAN+rVV10, 0.35 (39%) in optB88-vdW and 0.16 (18%) in RPBE. On average rev-vdW-DF2 put the 7 from the gas 0.56 eV (77%) too low, the 5 splittings on the surface 0.29 eV (31%) too low and the 3 recombinations 0.28 eV (22%) too high. In rev-vdW-DF2, 29 differences between them of over 0.2 eV (0.87 on average) were 58% off, and 86% had the right sign. So rev-vdW-DF2 missed our pass mark (0.2 eV and 25%, with differences under 50% off and 85% right in sign). RPBE met it. Trends between faces are barely tested. No measured case had a halogen, a precursor or a large ligand, or was on Mo or a silicide.", "A random 162 steps were searched again on PET-MAD alone, about three times as hard and from another seed. In rev-vdW-DF2 its top was over 0.1 eV lower (about 14% of a typical barrier) in 24, and that much higher in 11. Only 10 of the lower ones were converged saddles that lead to the products, and those were at most 0.5 eV lower.", "As a test of the program alone, VASP made r²SCAN+rVV10 single points on the same structures for 1099 steps of smaller fragments without spin. Its barriers differed from our DFT code's by a mean 0.004 eV (0.6% of their mean size), and by at most 0.03."], "outcome": "In DFT a rough band between a minimum of the reactants and one of the products showed no saddle above both, so the top is the highest minimum on it.", "top_above_the_reactants_eV": {"rev-vdW-DF2": 0.35, "r²SCAN+rVV10": 0.51, "optB88-vdW": 0.38, "RPBE": 0.41, "range": "0.16 eV, 39% of their mean size (0.16 eV without RPBE)"}, "reaction_energy_eV": {"rev-vdW-DF2": -0.47, "r²SCAN+rVV10": -0.51, "optB88-vdW": -0.37, "RPBE": -0.3, "range": "0.21 eV, 51% of their mean size (0.14 eV without RPBE)", "signs": "agree"}, "rates": {"about": "By transition-state theory, at kT/h over the highest in free energy of the top and the two sides, with no tunnelling, diffusion or count of equivalent paths. Where two fragments meet, a constant is per site, and is to be multiplied by both coverages. The adsorbate's atoms vibrate harmonically on a rigid slab, with imaginary modes and those under 50 cm⁻¹ raised to that, which understates the entropy of what is loosely bound.", "°C": [200, 300, 400], "forward": {"rev-vdW-DF2_zero_point_change_to_the_top_eV": -0.01, "rev-vdW-DF2_prefactor_over_the_top_at_300_°C_per_s": "1.2e+13", "log10_rate_constant_per_s": {"rev-vdW-DF2": [9.4, 10.1, 10.7], "r²SCAN+rVV10": [7.7, 8.8, 9.5], "optB88-vdW": [9.1, 9.8, 10.4], "RPBE": [8.8, 9.6, 10.2], "range": [1.7, 1.3, 1.2], "range_without_RPBE": [1.7, 1.3, 1.2]}}, "backward": {"rev-vdW-DF2_zero_point_change_to_the_top_eV": 0.0, "rev-vdW-DF2_prefactor_over_the_top_at_300_°C_per_s": "3.5e+13", "log10_rate_constant_per_s": {"rev-vdW-DF2": [4.7, 6.3, 7.5], "r²SCAN+rVV10": [2.6, 4.6, 6.0], "optB88-vdW": [5.5, 7.0, 8.0], "RPBE": [5.9, 7.3, 8.3], "range": [3.3, 2.7, 2.3], "range_without_RPBE": [2.9, 2.4, 2.0]}}}, "in_rev-vdW-DF2": {"apart": {"SiClF2*": "Si to 1 Si", "Cl*": "Cl to 1 Si and 1 Ti", "SiF2*": "Si to 2 Si"}, "along_the_path": {"before": {"eV_against_the_top_on_the_structures_mesh": 0.0, "parting_Si2–Cl4_Å": 2.14, "bonded": "Si to 1 Ti"}, "top": {"eV_against_the_top_on_the_structures_mesh": 0.0, "parting_Si2–Cl4_Å": 2.14, "bonded": "Si to 1 Ti"}, "after": {"eV_against_the_top_on_the_structures_mesh": -0.11, "parting_Si2–Cl4_Å": 3.39, "bonded": "Si to 1 Si and 1 Ti; Cl to 1 Si"}}, "at_the_top": {"bonds_to_the_slab_Å": {"Si2–Ti(s)": [2.63]}, "own_bonds_Å": {"F1–Si2": 1.62, "Si2–F3": 1.62, "Si2–Cl4": 2.14}, "bader_charge_e": -0.49, "bader_charges_e": {"F1": -0.87, "Si2": 1.98, "F3": -0.87, "Cl4": -0.72}, "work_function_eV": {"clean": 4.95, "with_it": 5.53}, "d_band_centre_of_the_bonded_atoms_when_clean_eV": 1.01, "largest_move_of_a_slab_atom_Å": 0.13, "wavenumbers_cm-1": "16 44 51 115 139 151 220 259 344 437 763 822", "structure_Å": "F1 0.00 0.00 2.20; Si2 -0.45 1.43 1.57; F3 -1.92 1.67 2.21; Cl4 0.71 2.75 2.78; Ti(s) -0.22 1.70 -1.03"}}, "notes": ["Another path has a saddle in rev-vdW-DF2, at +0.25 eV from this top."], "run_times": ["a search for a fragment's poses with the learned potential PET-MAD (94 atoms): 521 s on 16 vCPUs (AMD EPYC).", "a search for a step's saddles with the learned potential PET-MAD (94 atoms): 1,386 s on 16 vCPUs (AMD EPYC).", "rev-vdW-DF2 search for a saddle and its ends in our DFT code, with the learned potential PET-MAD choosing the steps, 2 runs (94 atoms): 309 to 1,822 s each on 16 vCPUs (AMD EPYC, Intel Xeon).", "rev-vdW-DF2 relaxation of a slab in our DFT code (90 atoms): 52 s on 16 vCPUs (Intel Xeon).", "rev-vdW-DF2 single point on a slab in our DFT code, with a search for lower electronic states, 3 runs (90 to 94 atoms): 31 to 283 s each on 16 vCPUs (AMD EPYC, Intel Xeon).", "r²SCAN+rVV10 single point on a slab in our DFT code, with a search for lower electronic states, 2 runs (90 to 94 atoms): 119 to 381 s each on 16 vCPUs (AMD EPYC, Intel Xeon).", "optB88-vdW single point on a slab in our DFT code, with a search for lower electronic states, 2 runs (90 to 94 atoms): 33 to 73 s each on 16 vCPUs (AMD EPYC, Intel Xeon).", "RPBE single point on a slab in our DFT code, with a search for lower electronic states, 2 runs (90 to 94 atoms): 37 to 44 s each on 16 vCPUs (AMD EPYC).", "searches for saddles and their ends with a learned potential, and not DFT (94 atoms): 16 s on one shared H100.", "rev-vdW-DF2 force constants of an adsorbate by finite differences in our DFT code (94 atoms): 364 s on 16 vCPUs (AMD EPYC)."]}